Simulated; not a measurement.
{"formula": "CaHf(SO4)3", "space_group": "R3c", "property": "dielectric response", "method": {"name": "r²SCAN perturbation theory, at 0 K", "program": "dft", "known_error": "In our tests against measurements, in r²SCAN, electronic permittivities under 5, in transition metals' compounds, were typically 10% off (4 crystals), and static ones under 20 were 4% off (85, mostly measured at room temperature)."}, "notes": ["The indices and the reflectance, at normal incidence, hold well below the gap and above the vibrations, and the polarisability is by Clausius and Mossotti's relation. A single permittivity is a mean over directions, and the single index and the reflectance follow from the mean electronic permittivity. The principal indices are listed lowest first, and the birefringence is their spread.", "Tensors have x along a and y in the plane of a and b, and a Born tensor is that of the atom at its site's listed position, with a row for each direction of the field. An element's sites are numbered in the structure's order.", "The listed frequencies are harmonic, at Γ and transverse, with each degenerate set given once. Stability away from Γ wasn't calculated.", "The static permittivity is for a cell that keeps its shape, so it leaves out any part from a piezoelectric strain.", "The values leave out spin–orbit coupling.", "The remaining notes are on the crystal's structure and ground state.", "The gap in r²SCAN is typically 20 to 30% too narrow, by our tests."], "values": {"static_permittivity": 6.63, "electronic_permittivity": 2.42, "ionic_permittivity": 4.2, "refractive_index": 1.56, "principal_refractive_indices": [1.553, 1.557, 1.557], "birefringence": 0.005, "reflectance_below_the_gap": 0.047, "electronic_polarisability_Å3_per_formula_unit": 20.9, "static_permittivity_tensor": [[6.55, 0, 0], [0, 6.55, 0], [0, 0, 6.78]], "electronic_permittivity_tensor": [[2.43, 0, 0], [0, 2.43, 0], [0, 0, 2.41]], "born_charges_e": [{"site": "Ca", "mean": 2.67, "tensor": [[2.75, 0.02, 0], [-0.02, 2.75, 0], [0, 0, 2.52]]}, {"site": "Hf", "mean": 5.61, "tensor": [[5.53, -0.56, 0], [0.56, 5.53, 0], [0, 0, 5.76]]}, {"site": "S", "mean": 4.1, "tensor": [[3.57, 0.13, -0.12], [-0.04, 4.71, 0.95], [-0.39, 0.98, 4.03]]}, {"site": "O1", "mean": -1.4, "tensor": [[-1.34, 0.39, 0.46], [0.35, -1.17, -0.39], [0.34, -0.42, -1.7]]}, {"site": "O2", "mean": -2.04, "tensor": [[-1.19, 0.82, 0.41], [0.88, -3.32, -1.28], [0.54, -1.45, -1.62]]}, {"site": "O3", "mean": -1.48, "tensor": [[-1.11, -0.4, -0.29], [-0.39, -2.22, -0.45], [-0.37, -0.57, -1.1]]}, {"site": "O4", "mean": -1.94, "tensor": [[-1.2, -0.56, -0.62], [-0.63, -2.24, -1.48], [-0.66, -1.33, -2.37]]}], "infrared_active_frequencies_cm-1": [42, 70, 86, 93, 94, 98, 112, 119, 123, 130, 136, 148, 156, 175, 179, 186, 260, 261, 270, 289, 292, 302, 413, 433, 439, 444, 448, 453, 582, 588, 593, 608, 617, 617, 652, 653, 661, 951, 954, 958, 1009, 1031, 1075, 1171, 1183, 1248, 1263, 1277, 1285], "permittivity_that_each_adds": [0.0, 0.0, 0.01, 0.01, 0.04, 0.01, 0.03, 0.14, 0.0, 0.19, 0.08, 0.16, 0.28, 0.24, 0.02, 0.06, 0.34, 0.11, 0.91, 0.37, 0.27, 0.12, 0.0, 0.0, 0.0, 0.0, 0.0, 0.0, 0.0, 0.01, 0.02, 0.0, 0.0, 0.0, 0.01, 0.0, 0.01, 0.22, 0.19, 0.11, 0.01, 0.02, 0.0, 0.02, 0.04, 0.0, 0.01, 0.05, 0.04], "other_optical_frequencies_cm-1": [54, 94, 130, 153, 180, 197, 255, 354, 433, 453, 595, 623, 660, 1015, 1177, 1186, 1356], "highest_polar_longitudinal_frequency_cm-1": 1327}, "structure": {"cell": {"a": 8.948, "c": 23.542}, "sites": [["Ca", "6a", 0, 0, -0.0015], ["Hf", "6a", 0, 0, 0.2103], ["S", "18b", 0.0702, 0.3718, 0.2763], ["O", "18b", 0.0279, 0.207, 0.5617], ["O", "18b", 0.0786, 0.2126, 0.2616], ["O", "18b", 0.0914, 0.4363, 0.6277], ["O", "18b", 0.194, 0.452, 0.3253]], "relaxed_in": "r²SCAN", "starting_structure": "a calculated one from the Materials Project"}, "ground_state": {"method": "r²SCAN", "program": "dft", "energy_above_hull_meV_per_atom": 0, "magnetic_order": "none"}, "notes_on_the_results": {"notes": ["Of the 4.20 that the ions add to the mean permittivity, 0.91 comes from the vibration at 270 cm⁻¹ (kinetic energy 56% Ca and 36% O) and 0.37 from that at 289 cm⁻¹ (79% O and 14% Hf). The lowest vibration that adds 0.1 or more is at 119 cm⁻¹ (62% O, 25% S and 12% Hf), and adds 0.14. The polar vibrations' mean frequency, weighted by what each adds and taken over inverse squares, is 218 cm⁻¹. That leaves out those under 112 cm⁻¹, which together add only 0.08.", "The lowest optical vibration's kinetic energy is 93% O, and the highest one's 57% O and 43% S."]}, "run_times": {"this_property": ["r²SCAN DFPT Γ-point phonons, permittivity and Born charges with their ground state (34 atoms, 16 k-points, further k-points of its own for the field's response): 2.3 min on 16 vCPUs (Intel Xeon)."]}}